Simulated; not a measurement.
{"formula": "Y2Ni3CuGa4", "space_group": "P-4m2", "property": "electric field gradients and quadrupole couplings", "method": {"name": "r²SCAN", "program": "our DFT code", "known_error": "In our tests on 74 crystals, 83 quadrupole couplings of various elements lay typically 10% from the measured ones, and within 25% four times in five, though small ones can be far off."}, "notes": ["The gradients are for atoms at rest. Vzz is the tensor's principal value of largest size. A coupling is the size of eQVzz/h, for the isotope's tabulated quadrupole moment Q (Stone, IAEA, INDC(NDS)-0833, 2021). A site's number counts its element's sites in the structure's order."], "caution": "Some of these results are doubtful; see the notes after them.", "structure": {"cell": {"a": 4.087, "c": 9.699}, "sites": [["Y", "2g", 0, 0.5, 0.2502], ["Ni", "1a", 0, 0, 0], ["Ni", "2g", 0, 0.5, 0.6302], ["Cu", "1b", 0.5, 0.5, 0], ["Ga", "1c", 0.5, 0.5, 0.5], ["Ga", "1d", 0, 0, 0.5], ["Ga", "2g", 0, 0.5, 0.8702]], "relaxed_in": "r²SCAN", "starting_structure": "a calculated one from the Alexandria database"}, "values": {"sites": {"Y": {"Vzz_1e21_V_per_m2": 3.5, "asymmetry": 0.2}, "Ni1": {"Vzz_1e21_V_per_m2": -0.17, "asymmetry": 0.0, "isotope": "61Ni", "quadrupole_coupling_size_MHz": 0.68, "highest_NQR_line_MHz": 0.34}, "Ni2": {"Vzz_1e21_V_per_m2": 0.47, "asymmetry": 0.39, "isotope": "61Ni", "quadrupole_coupling_size_MHz": 1.84, "highest_NQR_line_MHz": 0.943}, "Cu": {"Vzz_1e21_V_per_m2": 1.95, "asymmetry": 0.0, "Vzz_axis": "along c", "isotope": "63Cu", "quadrupole_coupling_size_MHz": 10.4, "highest_NQR_line_MHz": 5.18}, "Ga1": {"Vzz_1e21_V_per_m2": -2.66, "asymmetry": 0.0, "isotope": "69Ga", "quadrupole_coupling_size_MHz": 11.0, "highest_NQR_line_MHz": 5.51}, "Ga2": {"Vzz_1e21_V_per_m2": -2.89, "asymmetry": 0.0, "isotope": "69Ga", "quadrupole_coupling_size_MHz": 11.9, "highest_NQR_line_MHz": 5.97}, "Ga3": {"Vzz_1e21_V_per_m2": 1.4, "asymmetry": 0.01, "isotope": "69Ga", "quadrupole_coupling_size_MHz": 5.8, "highest_NQR_line_MHz": 2.9}}}, "ground_state": {"method": "r²SCAN", "program": "our DFT code", "energy_above_hull_meV_per_atom": 27, "magnetic_order": "none"}, "notes_on_the_results": {"notes": ["By Löwdin's projections, Cu's d orbitals hold 9.69 electrons, and dxy + dx²−y² − (dxz + dyz)/2 − dz² is 0.00, with z along the axis of Vzz. These counts move charge from anions to cations, so they compare only between sites with like neighbours, and to about 0.03 electron. A positive imbalance makes Vzz more positive, but uneven p orbitals, which aren't counted, often outweigh it.", "The gradient at Ni1 and Ni2 is less sure than the known error says. In our repeats of gradients over 0.3 × 10²¹ V/m² that passed our other checks, our DFT code's and VASP's sizes differed by over a quarter at 17 of 48 sites of Ni and 12 of 44 of Ir, against 4% of all others.", "At Y, Ni1, Ni2, Ga1, Ga2 and Ga3, a coarser mesh of k-points may change the gradient by up to a quarter, or by 0.04 × 10²¹ V/m² where it is small."]}, "run_times": {"this_property": ["Our DFT code, r²SCAN single point with electric field gradients (10 atoms, 2,352 k-points): 46 s on 16 vCPUs (AMD EPYC).", "Our DFT code, r²SCAN single point with electric field gradients (10 atoms, 1,152 k-points): 95 s on 4 vCPUs (AMD EPYC).", "Our DFT code, r²SCAN single point (10 atoms, 576 k-points): 57 s on 4 vCPUs (AMD EPYC).", "Together these used 22 vCPU-minutes."]}}